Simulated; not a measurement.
{"formula": "La2Al3Ge", "space_group": "R-3m", "property": "electric field gradients and quadrupole couplings", "method": {"name": "r²SCAN", "program": "dft", "known_error": "In our tests on 74 crystals, 83 quadrupole couplings of various elements lay typically 10% from the measured ones, and within 25% four times in five, though small ones can be far off."}, "notes": ["The gradients are for atoms at rest. Vzz is the tensor's principal value of largest size. A coupling is the size of eQVzz/h, for the isotope's tabulated quadrupole moment Q (Stone, IAEA, INDC(NDS)-0833, 2021)."], "caution": "Some of these results are doubtful; see the notes after them.", "values": {"sites": {"La": {"Vzz_1e21_V_per_m2": 1.73, "asymmetry": 0.0, "isotope": "139La", "quadrupole_coupling_size_MHz": 8.63, "highest_NQR_line_MHz": 1.85}, "Al": {"Vzz_1e21_V_per_m2": 2.2, "asymmetry": 0.77, "Vzz_axis": "towards a neighbouring Ge", "isotope": "27Al", "quadrupole_coupling_size_MHz": 7.79, "highest_NQR_line_MHz": 2.14}, "Ge": {"Vzz_1e21_V_per_m2": 6.34, "asymmetry": 0.0, "isotope": "73Ge", "quadrupole_coupling_size_MHz": 30.1, "highest_NQR_line_MHz": 5.01}}}, "structure": {"cell": {"a": 5.694, "c": 14.18}, "sites": [["La", "6c", 0, 0, 0.3789], ["Al", "9d", 0.5, 0, 0.5], ["Ge", "3a", 0, 0, 0]], "relaxed_in": "r²SCAN", "starting_structure": "a calculated one from the Alexandria database"}, "ground_state": {"method": "r²SCAN", "program": "dft", "energy_above_hull_meV_per_atom": 109, "magnetic_order": "none"}, "notes_on_the_results": {"notes": ["By Löwdin's projections, Al's p orbital along the axis of Vzz holds 0.60 electrons, and the two across it 0.77 each on average. These counts move charge from anions to cations, so they compare only between sites with like neighbours, and to about 0.03 electron. In our tests an imbalance of under 0.2 electron followed the gradient poorly.", "At La and Ge, a coarser mesh of k-points may change the gradient by up to a quarter, or by 0.04 × 10²¹ V/m² where it is small.", "The remaining notes are on the crystal's structure and ground state.", "Another structure of this formula, one built by analogy with a form of Pr₂Al₃Ge, in space group Pmm2, lies 107 meV per atom below the crystal."]}, "run_times": {"this_property": ["r²SCAN single point with electric field gradients (6 atoms, 15×15×15 k-mesh): 7 s on 16 vCPUs (Intel Xeon).", "r²SCAN single point with electric field gradients (6 atoms, 11×11×11 k-mesh): 17 s on 4 vCPUs (Intel Xeon).", "r²SCAN single point (6 atoms, 9×9×9 k-mesh): 15 s on 4 vCPUs (Intel Xeon).", "Together these used 4.0 vCPU-minutes."]}}